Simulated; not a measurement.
{"formula": "KEuGeS4", "space_group": "P2_1", "property": "optical response and colour of a metal", "method": {"name": "r²SCAN+rVV10", "program": "dft", "known_error": "In our tests on 21 metals, its reflectance near 633 nm missed the measured one by 4 percentage points in the median, but by 19 to 28 in copper, TiN and AuAl₂, and in an earlier test by 38 in VN."}, "notes": ["The spectrum is that of independent particles, without local fields or spin–orbit coupling. The free electrons' damping isn't calculated, but taken as 0.1 eV. The transitions between bands are smeared by 0.1 eV, and their lifetimes, which would smooth peaks and dips, are left out.", "A reflectance is a flat surface's at normal incidence, and the colour is that of its mirror reflection in daylight. They and ε are means over polarisations. The film is free-standing and has that mean ε, and the sunlight is AM1.5G. The sphere is far smaller than the wavelength, and a value for a range is a mean over photon energy.", "These are the figures of the magnetic order that is given, and can change much with that order. The plasma energy and colour can be far off if the moments are false. r²SCAN+rVV10 misplaces the f levels of Eu, so the transitions from or to them are unreliable.", "The lowest plasmon is taken as the first energy at which ε₁ rises through zero with an ε₂ under 2, or under 5 if that zero is sharp. The strongest peak of energy loss can lie far higher. Over 8 eV ε₁ often grazes zero, so the plasmon can be many eV wide, and another zero could have counted. Its energy hasn't been tested against measurement.", "The remaining notes are on the crystal's structure and ground state.", "r²SCAN can make the volume of a compound of divalent Eu 5% too small. It also binds trivalent Eu too weakly, by about 0.6 eV for each Eu atom beyond its usual error, in our test against measurement."], "caution": "The crystal's structure or ground state is in some doubt; see the notes after the results.", "values": {"unscreened_plasma_energy_of_free_electrons_eV": 0.63, "least_unscreened_plasma_energy_over_polarisations_eV": 0.27, "polarisation_of_plasmon_and_onset": "in the direction in which the crystal conducts best", "lowest_plasmon_eV": 15.61, "interband_onset_eV": null, "reflectance_percent": {"450 nm": 16, "550 nm": 13, "633 nm": 13, "650 nm": 13}, "permittivity_at_633_nm": {"ε1": 4.3, "ε2": 0.78}, "interband_ε2": {"0.5 eV": 5.7, "0.75 eV": 3.8, "1 eV": 3.0, "1.25 eV": 2.3, "1.5 eV": 1.2, "2 eV": 0.77, "3 eV": 0.09, "5 eV": 4.0}, "colour_CIELAB": {"L*": 43, "a*": 2, "b*": -6, "C*": 6}, "sunlight_absorbed_by_an_opaque_piece_percent": 85, "daylight_through_a_10_nm_film_percent": 92, "width_of_hyperbolic_range_eV": 0.0, "absorption_of_a_small_sphere_in_water_um2_per_um3": {"400 to 700 nm": 1.3, "700 to 1350 nm": 4.6}, "mean_interband_ε2_from_800_to_2500_nm": 3.1}, "structure": {"cell": {"a": 6.617, "b": 6.665, "c": 8.521, "beta": 107.71}, "sites": [["K", "2a", 0.2358, 0, 0.4363], ["Eu", "2a", 0.2658, 0.9743, 0.9426], ["Ge", "2a", 0.2807, 0.5188, 0.1831], ["S", "2a", 0.0742, 0.5728, 0.9283], ["S", "2a", 0.0842, 0.5246, 0.3478], ["S", "2a", 0.4739, 0.2568, 0.7704], ["S", "2a", 0.4785, 0.2459, 0.212]], "relaxed_in": "r²SCAN+rVV10", "starting_structure": "a measured one from the Crystallography Open Database"}, "ground_state": {"method": "r²SCAN+rVV10", "program": "dft", "energy_above_hull_meV_per_atom": 18, "magnetic_order": "ferromagnetic", "kind_of_order_is_decided_in_this_method": false}, "notes_on_the_results": {"notes": ["The free electrons' plasma energy is 0.63 eV (1.0 along b, 0.3 nearly perpendicular to the bc plane and 0.3 at 10° from c). The plasmon is given for light polarised in the direction in which the crystal conducts best. That polarisation's ε₁ first rises through zero at 0.34 eV, but with an ε₂ of 9.3 that is too damped to count as a plasmon. The lowest zero that is sharp, or has little loss, is the plasmon at 15.61 eV.", "Up to 8 eV, the mean ε₂ of the transitions between bands has a local peak of 8.8 at 6.8 eV. For light polarised in the direction in which the crystal conducts best, the ε₂ of the transitions between bands is already over 1 at 0.3 eV, the lowest energy that is looked at, so no onset is given. But it falls under 1 higher up. Counting only energies below 5 eV, it stays there longest from 1.59 eV, and that stretch ends at 3.35 eV. A clear window, in which it stays under 1 just above the plasmon, is looked for only where the plasmon lies under 5 eV.", "At 633 nm, depending on the polarisation, the reflectance runs from 10 to 15%, a contrast of 5 points.", "Between 0.5 and 5 eV, a small sphere of it in water absorbs with its most prominent peak at 1.20 eV, where its cross-section for each volume is 6.1 μm² per μm³ and ε is 2.5 + 3.3i for the polarisation that absorbs most. By 5 eV that cross-section has risen further, to 18. The sphere's plasmon needs ε₁ near −3.5 and a small ε₂.", "From 7.11 eV to 8 eV, the highest that is looked at, ε₁ is negative for one polarisation and positive for another. But to count as hyperbolic it has to be larger in size than ε₂ in both, and no such range is 0.05 eV wide. Within that stretch it comes nearest at 7.64 eV, where ε is −0.87 + 7.6i at 8° from a and 0.68 + 6.1i along b.", "The remaining notes are on the crystal's structure and ground state.", "Its Eu has a moment of about 6 μB, which marks it as trivalent, or nearly so. The real trivalent ion has no moment in its ground state, since its orbital moment, which is left out here, cancels its spin. r²SCAN+rVV10 also puts its one empty majority-spin 4f level at or just above the Fermi level, which closes any real gap or makes it far too narrow.", "The magnetic order is undecided, since the lowest states are too close to rank with confidence.", "r²SCAN puts europium's filled 4f states too high, which often closes a gap, and then makes its magnetic order unreliable. In that functional the crystal's electrons nearly fill whole bands, so the real one may well be a semiconductor.", "r²SCAN+rVV10 can choose the wrong magnetic order in a metal."]}, "run_times": {"this_property": ["r²SCAN+rVV10 single point with independent-particle optics (14 atoms, 240 k-points, 123 empty bands, spin-polarised): 2.3 h on 16 vCPUs (AMD EPYC)."]}}